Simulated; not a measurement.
{"film": "amorphous In–Ti oxide (In:Ti = 5:1)", "defect": "a proton", "series": "Protons in whole cells of amorphous oxides, from film to film", "method": "Plane-wave PAW DFT in our DFT code, at the one k-point (¼, ¼, ¼) and at the film's own fixed lattice. r²SCAN found the structures, with the middle of a smooth cutoff at 330 eV in the searches and then at 540 eV. HSE06, DD-PBE0 and HISS are single points at those structures, at 510 eV. DD-PBE0 has 1/ε∞ = 0.24 of exact exchange, by the film's calculated ε∞, and HISS is a double range-separated hybrid. An even number of electrons was relaxed without spin, and then tested for a lower magnetic state in r²SCAN, but in the hybrids' single points only where Ti has about a fifth or more of r²SCAN's highest filled level. \"HSE06, relaxed\" has each structure converged again in HSE06. The search alone was at the k-point (½, ½, ½). A site is named by the metals about its O in the perfect film. The proton was relaxed from three starts on every O, and from more on the lower ones, with no anneal of the film. The hydride was relaxed in holes throughout the cell, and again about the lowest. No search was made for single electrons on one or two Ti ions, which r²SCAN may not hold. A minimum or a hop wasn't kept if its atoms that move over 0.5 Å are 20 or more, and form a chain across the cell, and so join their own images. A glass can relax for good when it's disturbed. So at low or limiting minima the defect was undone and the film relaxed, and any gain of over 0.05 eV was added back there, and at each minimum that is nearer to that film than to the first. That test can miss a gain, so a low site may still owe some of its depth to one. It can also find a gain that a form hadn't taken, which puts that form too high. At −1, H was also searched throughout the cell as a hydroxyl beside two electrons that metals trap, mostly by drawing two metals together as the O between them made way, or by making room for a lone pair on any Sn, Sb or Ge. That search was at (¼, ¼, ¼), and passed over any form whose undoing left the glass itself lower. Each such form has its own correction for images. It had no hops, so how fast it arises is unknown. Hops between those minima were then tried in rounds, the likeliest to carry the flow first, by nudged elastic bands or from guessed saddles, and each saddle was converged and relaxed down both sides. It gets the lesser of their gains, and lies no lower than either. A converged elastic band also joins its own ends, at its top, and a low one that failed to was run longer, with twice the images. A band can step over a narrow saddle or a gain, or pass through a minimum or a hop that spans the cell, and so may join its ends too low. The search paired only minima whose O lie within 3.5 Å in the perfect film, and tried at most two hops between two O. But the film can shift two O together, so a last stage also allowed pairs whose O lie further apart, and any hop that was guessed to be low. It tried those that were likely to lower the way across, in up to six rounds. The long-range barrier is the top of the lowest way that was found from a site to its own periodic image, over the cell's lowest site, without the zero-point energy. The diffusivity D is that of one defect in equilibrium on the whole periodic network, as the mean of three axes. The search aims at the lowest way in any direction, so D is often that of one channel, which repeats from cell to cell. Rates are from harmonic transition-state theory with quantum modes and no thermal expansion, times Skodje and Truhlar's tunnelling factor for a parabolic barrier. A prefactor is one saddle's rate divided by exp(−barrier/kT), so it includes the zero-point energy, which the barrier leaves out. Every method's rate has r²SCAN's prefactor, in which any other mode within 15 cm⁻¹ of zero counts as 15. The modes are the whole cell's, at the search's settings. A site's share of the time includes its vibrations' free energy, and a rate from the lowest site counts only for that site's share. Only the sites and saddles that matter most were converged at 540 eV, and have their own hybrids and modes. The rest keep the search's energies, moved as those moved on average, though a hybrid can reorder them by a few tenths of an eV. A step's free energy is never taken as lower than that of either end. Where unconverged minima more than halved D in that way, the weightiest were converged too. A missed hop would make D too low, and a missed deeper site too high. A real film also has rarer and deeper sites than one cell, and other defects that trap, so fewer defects should move more slowly there. A formation energy has the Fermi level at the same method's conduction edge, with the atoms at rest, counts O from ½O₂ and H from ½H₂, and has Kumagai and Oba's correction for a charge's images, as the mean over the cell's converged structures at that charge. The level is the Fermi level at which the lowest forms that were found at the two charges tie, wherever they lie in the cell. It's counted from that edge, so one in the gap is negative. D at the edge is for the Fermi level at the conduction edge, if the proton freely becomes the cell's lowest hydride or, where that was searched, its lowest hydroxyl beside two trapped electrons, which are assumed not to move. It counts H's own three modes in each. A hydride can in fact hop, which may raise it by several decades where the (+1/−1) level is in the gap, while a lower form at −1 would lower it. A metal counts as bonded to O and to H within 2.65 and 2.45 Å for In and 2.55 and 2.3 Å for Ti. A bond to O is broken or made if it passes that by 0.15 Å on both sides.", "film's_making": "The film is modelled by 6 cubic and periodic cells of 155 atoms, with no surface and no hydrogen of their own. They're fully oxidised (In at +3, Ti at +4), so no cation dopes them, and they have no carriers. A learned potential cooled each from a melt, at 30 K/ps from 1,900 to 700 K, at no pressure. Its cations began mixed at random, and cells so small can't show whether they would separate. 1 more of this film's cells was dropped for beginning to crystallise. r²SCAN relaxed the cells to zero pressure, though a cube keeps a shear stress, mostly of 1 to 2 GPa, and aged them: it put a vacancy (neutral, and +2) or a proton at each O, or a hydride beside each metal atom, relaxed, undid that and relaxed again, and kept forms that were over 0.04 eV lower with no O–O or metal–metal bond. A wider search can still find lower ones. A sputtered or ALD film isn't made so, and its structure may differ.", "known_errors": "The following tests are of the same methods in amorphous In–Ga–Zn oxides, and not in this film. In six cells of different compositions, r²SCAN's search went on with more starts at every O and about 70% more hops, but within its limits on which minima it pairs. That moved the barrier by at most 0.04 eV (3%), and D at 300 °C by at most 0.4 of a decade. An anneal by a learned potential, of 32 ps at up to 900 K, then led to a deeper site in two, by 0.12 and 0.18 eV (9 and 15% of the barrier, and about a decade in D), or in all six, by up to 0.5, if changes that span the cell count. In 14 cells the lowest site and the two weightiest saddles were converged again in a cell eight times as large, in r²SCAN at the lower cutoff and with no new search. The heights of 27 saddles moved by 0.12 eV (root mean square; 9% of the mean barrier), and by up to 0.3, while 1 didn't converge. None of those cells was of lowered density. Some of a site's depth in a hybrid may be a gain of the film's that r²SCAN lacks. The remaining tests were of single hops in such films. At the full cutoff and with opposite finite differences, 12 hops' r²SCAN prefactors moved by 0.08 of a decade (root mean square; 20%), but the harmonic approximation itself wasn't tested. At the same structures, 31 r²SCAN barriers differed in VASP by 0.05 eV (root mean square; 6%). Against the RPA at the same structures, 36 barriers of defects with H were on average 12% lower in r²SCAN, and 7 to 8% in HSE06 and DD-PBE0, while HISS's scattered by 12%. For 24 of bare vacancies, the root mean square difference was 5% in HSE06 and DD-PBE0, 10% in r²SCAN and 14% in HISS.", "lab_check": "Nothing that this method gives for defects in this film has been checked against measurements. Against six measured amorphous oxides with Sn or Mg, HSE06's gaps were on average 31% too narrow, and HISS's and DD-PBE0's 12 and 15% off (root mean squares). What follows is of the same method in oxides of In, Ga and Zn alone. For H⁺ in crystalline In₂O₃, HSE06's diffusivity at 450 °C was 6 times the measured one, within our bar of 30 times, but its activation energy was 44% (0.21 eV) too high, which misses our bar of 25%. In amorphous InGaZnO₄, HSE06's diffusivity (a geometric mean of eight cells) was off from four measured ones by a factor of 12 (from the logarithms' root mean square), within the bar of 30, being about 12 times too low at 100 °C and 19 times too high at 400. Its activation energy was 54% (0.44 eV) over the slope through those four, which misses the bar of 25%, and the other methods' were 46 to 68% over. The search was widened after the first comparison, in which HSE06 had a factor of 14 and 61%. The four are from one study, by way of a later paper's figure, of films rich in H whose ratio we took to be 1:1:1, and don't lie on one line: deuterium's slope up to 200 °C is 0.89 eV, and H's from 300 °C is 1.29. In crystalline ZnO, where we set no bar as measured slopes disagree, HSE06's diffusivity at 300 °C was about 85 times two measured ones, which traps may lower. Models of films' anneals and transistors' drift that were built on like calculations have missed their tests against measurements.", "cell": {"name": "cell 3", "atoms": "In50 Ti10 O95", "side_Å": 12.55, "film's_density_g/cm³": 6.37, "defects_per_cm³": "5e+20"}, "search": "426 relaxations and 360 tried hops gave 292 minima and 261 saddles that were kept. Of those, 7 sites and 12 tops were converged at 540 eV and kept, which in r²SCAN at 300 °C have 98% of the defect's time and 64% of the resistance. The main ones are given.", "lowest_sites": [{"site": "O 141 (In2Ti)", "hydrogen": [{"nearest_O_Å": 0.979, "next_O_Å": 1.99, "between_those_O_Å": 2.95, "nearest_O's_metals": "Ti at 1.98 Å (5 O), In at 2.07 Å (5 O)", "Bader_charge_e": 0.63}], "film's_change": {"furthest_move": "In by 0.83 Å", "move_over_0.5_Å": "1 In and 3 O", "bonds_broken": "2 In–O and 1 Ti–O", "bonds_made": "2 In–O"}, "over_the_lowest_eV": {"r²SCAN": 0.0, "HSE06": 0.0, "DD-PBE0": 0.0, "HISS": 0.0, "HSE06, relaxed": 0.0}, "share_of_the_defect's_time_in_r²SCAN": {"100 °C": "76%", "400 °C": "67%"}}, {"site": "O 141 (In2Ti)", "hydrogen": [{"nearest_O_Å": 0.982, "next_O_Å": 1.94, "between_those_O_Å": 2.91, "nearest_O's_metals": "Ti at 1.97 Å (5 O), In at 2.07 Å (5 O)", "Bader_charge_e": 0.63}], "film's_change": {"furthest_move": "In by 0.68 Å", "move_over_0.5_Å": "1 In and 1 O", "bonds_broken": "1 In–O"}, "over_the_lowest_eV": {"r²SCAN": 0.02, "HSE06": 0.05, "DD-PBE0": 0.05, "HISS": 0.06, "HSE06, relaxed": 0.03}, "share_of_the_defect's_time_in_r²SCAN": {"100 °C": "9%", "400 °C": "9%"}}], "lowest_way_across_in_r²SCAN": {"steps": 28, "sites": "O 81 (In4), O 68 (In2Ti), O 137 (In2Ti), O 141 (In2Ti), O 123 (In2Ti), O 131 (InTi2), O 114 (In4), O 138 (In3), O 65 (In3), O 154 (In4), O 102 (In3), O 92 (In2Ti), O 97 (In3), O 81 (In4)"}, "limiting_steps": [{"step": "the proton moves to another O", "top": "a saddle", "sites": ["In3", "In4"], "H_moves_Å": 3.29, "film's_change": {"furthest_move": "In by 0.61 Å", "move_over_0.5_Å": "1 In", "bonds_broken": "1 In–O", "bonds_made": "1 In–O"}, "hydrogen": [{"nearest_O_Å": 1.224, "next_O_Å": 1.23, "between_those_O_Å": 2.45, "nearest_O's_metals": "In at 2.12 Å (6 O), In at 2.26 Å (6 O), In at 2.33 Å (6 O)", "Bader_charge_e": 0.6}], "atoms_within_3.5_Å_of_the_moving_H_xyz": "H 0.00 0.00 0.00; O -0.64 0.34 -0.98; O 0.68 -0.54 0.88; In 1.79 -1.28 -0.72; In -2.22 -0.78 -0.10; O 0.27 2.46 0.96; In -1.39 2.35 -0.27; In 1.31 1.06 2.17; O -1.06 -2.66 -0.26; O -1.68 -1.19 2.02; O -2.71 1.08 0.88; O 2.78 1.28 0.53; In 0.30 -2.30 2.35; O 1.76 -0.64 -2.75; O -0.73 1.23 3.06; In 1.84 2.90 -0.48", "imaginary_wavenumber_cm⁻¹": 1022, "over_the_lowest_site_eV": {"r²SCAN": 1.29, "HSE06": 1.38, "DD-PBE0": 1.39, "HISS": 1.48, "HSE06, relaxed": 1.39}, "prefactor_from_r²SCAN's_lowest_site_THz": {"100 °C": 51.0, "200 °C": 15.0, "300 °C": 7.6, "400 °C": 4.8}, "share_of_the_network's_resistance_in_r²SCAN": {"100 °C": "30%", "400 °C": "12%"}, "sets_the_barrier_in": ["r²SCAN"]}, {"step": "the proton moves to another O", "top": "a saddle", "sites": ["In3", "In4"], "H_moves_Å": 2.41, "film's_change": {"furthest_move": "O by 1.11 Å", "move_over_0.5_Å": "1 O", "bonds_broken": "2 In–O", "bonds_made": "1 In–O"}, "hydrogen": [{"nearest_O_Å": 1.22, "next_O_Å": 1.22, "between_those_O_Å": 2.38, "nearest_O's_metals": "In at 2.04 Å (5 O), In at 2.15 Å (6 O), In at 2.27 Å (6 O)", "Bader_charge_e": 0.6}], "atoms_within_3.5_Å_of_the_moving_H_xyz": "H 0.00 0.00 0.00; O 0.00 1.20 -0.23; O 0.43 -1.03 0.50; In 1.04 0.67 1.71; In 1.12 -1.58 -1.42; O -0.90 -0.87 -2.09; O -1.09 0.81 2.27; O 2.55 0.97 0.18; In -1.78 2.02 -0.78; In -2.48 -1.28 -0.80; O -2.04 -1.72 1.40; In 1.55 2.34 -1.18; O -3.02 0.58 0.18; In -0.04 -2.83 1.81; Ti -2.58 -0.26 2.24", "imaginary_wavenumber_cm⁻¹": 1021, "over_the_lowest_site_eV": {"r²SCAN": 1.35, "HSE06": 1.48, "DD-PBE0": 1.47, "HISS": 1.61, "HSE06, relaxed": 1.51}, "prefactor_from_r²SCAN's_lowest_site_THz": {"100 °C": 190.0, "200 °C": 60.0, "300 °C": 30.0, "400 °C": 20.0}, "share_of_the_network's_resistance_in_r²SCAN": {"100 °C": "17%", "400 °C": "14%"}}, {"step": "the proton turns on its O", "top": "a saddle", "sites": ["In3"], "H_moves_Å": 2.4, "film's_change": {"furthest_move": "O by 0.44 Å"}, "hydrogen": [{"nearest_O_Å": 0.962, "next_O_Å": 2.16, "between_those_O_Å": 2.7, "nearest_O's_metals": "In at 2.13 Å (5 O), In at 2.17 Å (5 O)", "Bader_charge_e": 0.54}], "atoms_within_3.5_Å_of_the_moving_H_xyz": "H 0.00 0.00 0.00; O -0.93 0.04 -0.23; O 0.75 -2.00 0.33; In 0.62 1.84 1.10; O 1.99 1.08 -0.13; In -0.73 -1.88 -1.21; In 2.52 -0.94 -0.28; In -2.38 1.58 -0.49; O -0.81 1.33 2.49; O -0.63 -0.77 -2.99; O -0.99 3.01 0.34; O -0.19 1.93 -2.63; O 2.04 -0.89 -2.45; Ti 0.73 0.52 -3.23; Ti 0.03 -2.79 1.99", "imaginary_wavenumber_cm⁻¹": 615, "over_the_lowest_site_eV": {"r²SCAN": 1.31, "HSE06": 1.33, "DD-PBE0": 1.33, "HISS": 1.34, "HSE06, relaxed": 1.34}, "prefactor_from_r²SCAN's_lowest_site_THz": {"100 °C": 14.0, "200 °C": 12.0, "300 °C": 12.0, "400 °C": 12.0}, "share_of_the_network's_resistance_in_r²SCAN": {"100 °C": "5%", "400 °C": "13%"}}, {"step": "the proton turns on its O", "top": "a saddle", "sites": ["In3Ti"], "H_moves_Å": 1.54, "film's_change": {"furthest_move": "In by 0.70 Å", "move_over_0.5_Å": "1 In and 1 O", "bonds_broken": "1 In–O", "bonds_made": "4 In–O"}, "hydrogen": [{"nearest_O_Å": 0.972, "next_O_Å": 2.05, "between_those_O_Å": 2.62, "nearest_O's_metals": "Ti at 2.05 Å (5 O), In at 2.16 Å (5 O), In at 2.55 Å (6 O)", "Bader_charge_e": 0.58}], "atoms_within_3.5_Å_of_the_moving_H_xyz": "H 0.00 0.00 0.00; O 0.49 -0.79 -0.27; O 1.02 1.77 -0.14; Ti 2.07 0.43 -0.72; O 0.28 0.09 2.31; In -2.08 -0.68 -1.12; In 0.49 -1.86 1.61; O -2.39 -0.13 0.96; O -1.41 1.14 -1.84; In -1.34 1.37 2.10; In -0.72 2.90 -1.01; O 1.90 0.34 -2.52; O -0.52 -1.50 -2.75; O -1.54 -2.72 -0.66; O 3.18 -1.05 0.07; In 0.41 -2.97 -1.59", "imaginary_wavenumber_cm⁻¹": 82, "over_the_lowest_site_eV": {"r²SCAN": 1.31, "HSE06": 1.35, "DD-PBE0": 1.35, "HISS": 1.41, "HSE06, relaxed": 1.36}, "prefactor_from_r²SCAN's_lowest_site_THz": {"100 °C": 3.5, "200 °C": 3.2, "300 °C": 3.1, "400 °C": 3.1}, "share_of_the_network's_resistance_in_r²SCAN": {"100 °C": "1%", "400 °C": "4%"}, "sets_the_barrier_in": ["HSE06", "DD-PBE0", "HSE06, relaxed"]}, {"step": "the proton moves to another O", "top": "a saddle", "sites": ["In3", "In3Ti"], "H_moves_Å": 1.06, "film's_change": {"furthest_move": "O by 0.43 Å", "bonds_made": "1 In–O"}, "hydrogen": [{"nearest_O_Å": 1.104, "next_O_Å": 1.36, "between_those_O_Å": 2.39, "nearest_O's_metals": "Ti at 2.02 Å (5 O), In at 2.20 Å (5 O), In at 2.35 Å (6 O)", "Bader_charge_e": 0.6}], "atoms_within_3.5_Å_of_the_moving_H_xyz": "H 0.00 0.00 0.00; O 0.11 -0.63 -0.90; O -0.03 0.16 1.35; In 0.20 -1.96 0.84; O 0.75 1.88 -0.93; Ti 1.70 0.46 -1.49; In -1.71 1.46 1.39; O -2.71 -0.06 0.26; In -2.10 -0.61 -1.72; O 2.86 -1.02 -0.69; In 1.25 1.39 2.58; O -1.75 1.22 -2.62; O -1.60 -2.72 1.36", "imaginary_wavenumber_cm⁻¹": 312, "over_the_lowest_site_eV": {"r²SCAN": 1.27, "HSE06": 1.34, "DD-PBE0": 1.34, "HISS": 1.44, "HSE06, relaxed": 1.34}, "prefactor_from_r²SCAN's_lowest_site_THz": {"100 °C": 37.0, "200 °C": 20.0, "300 °C": 13.0, "400 °C": 10.0}, "share_of_the_network's_resistance_in_r²SCAN": {"100 °C": "0%", "400 °C": "1%"}, "sets_the_barrier_in": ["HISS"]}], "long-range_barrier_eV": {"r²SCAN": 1.29, "HSE06": 1.35, "DD-PBE0": 1.35, "HISS": 1.44, "HSE06, relaxed": 1.36}, "its_range_across_methods": {"eV": 0.15, "percent_of_their_mean": 11}, "that_barrier_plus_the_lowest_site's_formation_energy_eV": {"r²SCAN": 0.2, "HSE06": 0.31, "DD-PBE0": 0.59, "HISS": 0.69, "HSE06, relaxed": 0.33}, "level_(+1/−1)_between_the_lowest_forms,_with_H⁻_alone_at_−1,_from_the_conduction_edge_eV": {"r²SCAN": 0.95, "HSE06": 0.91, "DD-PBE0": 0.62, "HISS": 0.6, "HSE06, relaxed": 0.89}, "that_level_with_the_lower_of_H⁻_and_a_hydroxyl_beside_two_trapped_electrons_eV": {"r²SCAN": 0.6, "HSE06": 0.49, "DD-PBE0": 0.2, "HISS": 0.24, "HSE06, relaxed": 0.47}, "methods_agree_on_that_one's_sign": true, "diffusivity": {"100 °C": {"log10_of_D_in_cm²/s": {"r²SCAN": -18.1, "HSE06": -19.2, "DD-PBE0": -19.2, "HISS": -20.2, "HSE06, relaxed": -19.3}, "range_in_decades": 2.1, "log10_of_D_at_the_edge": "the same", "proton's_over_deuteron's_in_r²SCAN": 3.5}, "200 °C": {"log10_of_D_in_cm²/s": {"r²SCAN": -14.8, "HSE06": -15.5, "DD-PBE0": -15.5, "HISS": -16.3, "HSE06, relaxed": -15.7}, "range_in_decades": 1.5, "log10_of_D_at_the_edge": "the same", "proton's_over_deuteron's_in_r²SCAN": 2.3}, "300 °C": {"log10_of_D_in_cm²/s": {"r²SCAN": -12.6, "HSE06": -13.1, "DD-PBE0": -13.2, "HISS": -13.8, "HSE06, relaxed": -13.3}, "range_in_decades": 1.2, "log10_of_D_at_the_edge": "the same", "proton's_over_deuteron's_in_r²SCAN": 1.8}, "400 °C": {"log10_of_D_in_cm²/s": {"r²SCAN": -11.0, "HSE06": -11.5, "DD-PBE0": -11.5, "HISS": -12.0, "HSE06, relaxed": -11.6}, "range_in_decades": 1.0, "log10_of_D_at_the_edge": "the same", "proton's_over_deuteron's_in_r²SCAN": 1.6}}, "Arrhenius_fit_of_D": {"activation_energy_eV": {"r²SCAN": 1.18, "HSE06": 1.28, "DD-PBE0": 1.28, "HISS": 1.36, "HSE06, relaxed": 1.29}, "log10_of_D0_in_cm²/s": {"r²SCAN": -2.2, "HSE06": -1.9, "DD-PBE0": -1.9, "HISS": -1.8, "HSE06, relaxed": -1.9}}, "notes": ["The defect was undone at 74 minima of charge +1, and the film gained under 0.05 eV at each."], "run_times": ["rough r²SCAN relaxations of a search, in our DFT code, 80 runs (155 atoms): 36 to 377 s each on 4 vCPUs (AMD EPYC, Intel Xeon).", "rough r²SCAN searches for saddles, from guesses or nudged elastic bands, with their descents, in our DFT code, 360 runs (156 atoms): 75 to 2,163 s each on 4 vCPUs (AMD EPYC, Intel Xeon).", "r²SCAN relaxation and single point, in our DFT code, 7 runs (156 atoms): 252 to 521 s each on 8 vCPUs (AMD EPYC, Intel Xeon).", "single points in HSE06, DD-PBE0, HISS, with the search for lower states, in our DFT code, 19 runs (156 atoms): 41 to 95 s each on one H100.", "HSE06 relaxation and single point, in our DFT code, 7 runs (156 atoms): 25 to 52 s each on one H100.", "the whole cell's rough r²SCAN force constants, by finite differences, in our DFT code, 19 runs (156 atoms): 115 to 205 s each on one H100.", "r²SCAN saddle search and single point, in our DFT code, 12 runs (156 atoms): 260 to 610 s each on 8 vCPUs (AMD EPYC, Intel Xeon).", "HSE06 saddle search and single point, in our DFT code, 12 runs (156 atoms): 30 to 58 s each on one H100.", "the molecule H₂ in each method, in our DFT code (2 atoms): 312 s on 8 vCPUs (Intel Xeon)."]}